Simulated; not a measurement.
{"material": "Zn(0001) on B-ended W₂B(001) (CuAl₂ structure)", "family": "metal films on borides", "design": {"metal": "Zn(0001)", "substrate": "W2B(001):B"}, "interface": "Zn(0001) on B-ended W₂B(001) (CuAl₂ structure)", "metal_structure": "hcp", "model": "A clean film on a clean face, at 0 K. It is strained to a common cell with at least six of its atoms to a layer, and never to a smaller one or a multiple of that, even where the two lattices match, so it usually meets the face at many different sites. The work of adhesion is the work to part them, or twice the metal's surface energy if that is less. The contact angle follows from it by the Young–Dupré equation.", "method": "r²SCAN+rVV10 with PAW at 450 eV, in the DFT code. The learned potential PET-MAD searched for the face's reconstruction and the film's placing, and DFT relaxed the lowest that it found, with the ceramic's lower half held and the film's outer layers rigid. There is no dipole correction. Each material's crystal and surface energy, and an insulator's band edges, were calculated once beforehand, and aren't among this design's timed runs.", "check_against_measurements": {"summary": "The work of adhesion was compared with published wetting, mostly read at second hand (Samsonov 1973, Passerone 2006 and 2007, and others). Nearly all is of liquid drops, whose works were divided by 0.78, the median ratio of the liquids' measured tensions to the calculated surface energies. On 18 pairs, changes were 1.21 J/m² off, against 1.36 for predicting none. All 18 were calculated to wet fully, though 13 were measured at over 90°, perhaps on oxidised faces. Each value is then twice the metal's surface energy, whatever the substrate. With one disputed pair, Cu on TiB₂, the method is no better than predicting no change. The height is unchecked. Those pairs are all on TiB₂, ZrB₂ and HfB₂, so the other borides are unchecked, as are films of Sb, Bi and compounds.", "properties": {"work of adhesion": {"bar": "missed, with an error in a change of 1.21 J/m² where at most 0.45 was allowed, and 55% of signs right where 80% were needed", "least_change_taken_as_resolved": "1.3 J/m²"}}}, "warnings": ["This face's ending names its highest atoms, or an ionic crystal's highest cation, which needn't make up its whole outer plane."], "work_of_adhesion_J_per_m2": 1.15, "work_to_part_J_per_m2": 2.09, "work_to_part_before_sides_relax_J_per_m2": 2.41, "work_to_part_by_PET_MAD_J_per_m2": 1.74, "contact_angle_degrees": 0, "metal_surface_energy_J_per_m2": 0.58, "ceramic_surface_energy_mean_of_both_faces_J_per_m2": 3.58, "first_layer_above_highest_ceramic_atom_angstrom": 1.59, "first_layer_to_nearest_ceramic_atom": {"Zn–W": {"least_angstrom": 2.67, "mean_angstrom": 2.79}, "Zn–B": {"least_angstrom": 2.08, "mean_angstrom": 2.31}}, "in_the_top_angstrom_of_a_cell_of_the_bare_face": "2 B and 4 W", "area_angstrom2": 92.4, "film_principal_strains": [0.0389, -0.0003], "angle_as_laid_between_film_shortest_in_plane_bond_and_face_shortest_repeat_degrees": 15.9, "k_mesh": [4, 2, 1], "crystals": ["W₂B is indexed in I4/mcm, with a = 5.551 Å, c = 4.748 Å, as DFT relaxed it. It started from the Crystallography Open Database's entry 1511333, which PET-MAD relaxed first."], "structure_relaxed_by_PET_MAD": {"cell_angstrom": [[5.551, 5.551, 0.0], [-5.551, 11.102, 0.0], [0.0, 0.0, 27.446]], "elements": ["W", "W", "W", "W", "W", "W", "W", "W", "W", "W", "W", "W", "B", "B", "B", "B", "B", "B", "W", "W", "W", "W", "W", "W", "W", "W", "W", "W", "W", "W", "B", "B", "B", "B", "B", "B", "W", "W", "W", "W", "W", "W", "W", "W", "W", "W", "W", "W", "B", "B", "B", "B", "B", "B", "W", "W", "W", "W", "W", "W", "W", "W", "W", "W", "W", "W", "B", "B", "B", "B", "B", "B", "Zn", "Zn", "Zn", "Zn", "Zn", "Zn", "Zn", "Zn", "Zn", "Zn", "Zn", "Zn", "Zn", "Zn", "Zn", "Zn", "Zn", "Zn", "Zn", "Zn", "Zn", "Zn", "Zn", "Zn", "Zn", "Zn", "Zn", "Zn", "Zn", "Zn", "Zn", "Zn", "Zn", "Zn", "Zn", "Zn", "Zn", "Zn", "Zn", "Zn", "Zn", "Zn", "Zn", "Zn", "Zn", "Zn", "Zn", "Zn", "Zn", "Zn", "Zn", "Zn", "Zn", "Zn", "Zn", "Zn", "Zn", "Zn", "Zn", "Zn"], "positions_angstrom": [[-1.029, 13.006, 5.502], [4.522, 7.456, 5.502], [-1.029, 7.456, 5.502], [1.036, 3.651, 5.5], [1.036, 9.202, 5.5], [-4.515, 9.202, 5.5], [-3.649, 12.139, 5.5], [1.902, 6.588, 5.5], [1.902, 12.139, 5.5], [3.643, 4.522, 5.502], [-1.908, 4.522, 5.502], [-1.908, 10.073, 5.502], [2.777, 2.777, 6.728], [2.777, 8.328, 6.728], [-2.774, 8.328, 6.728], [0.0, 0.002, 6.361], [0.0, 5.552, 6.361], [0.0, 11.103, 6.361], [1.798, 4.615, 7.799], [1.798, 10.165, 7.799], [-3.752, 10.165, 7.799], [-1.795, 12.039, 7.797], [3.756, 6.488, 7.797], [-1.795, 6.488, 7.797], [-0.937, 14.855, 7.798], [-0.937, 3.754, 7.798], [-0.937, 9.304, 7.798], [0.937, 1.797, 7.798], [0.937, 7.348, 7.798], [0.937, 12.899, 7.798], [0.0, 0.0, 9.002], [-0.0, 5.551, 9.002], [-0.0, 11.102, 9.002], [2.775, 2.775, 9.002], [2.775, 8.326, 9.002], [-2.775, 8.326, 9.002], [-0.949, 12.944, 10.22], [4.624, 7.399, 10.16], [-0.949, 7.399, 10.202], [0.954, 3.714, 10.188], [0.93, 9.262, 10.189], [-4.603, 9.266, 10.225], [-3.696, 12.05, 10.206], [1.831, 6.502, 10.194], [1.833, 12.05, 10.202], [3.718, 4.607, 10.214], [-1.839, 4.622, 10.168], [-1.855, 10.161, 10.215], [2.807, 2.781, 11.442], [2.758, 8.333, 11.335], [-2.803, 8.335, 11.446], [-5.529, 11.108, 11.384], [0.007, 5.579, 11.383], [-0.02, 11.082, 11.398], [1.846, 4.654, 12.544], [1.841, 10.144, 12.544], [-3.743, 10.169, 12.675], [-1.828, 12.032, 12.646], [3.708, 6.518, 12.479], [-1.867, 6.45, 12.528], [-0.925, 14.846, 12.634], [-0.902, 3.699, 12.481], [-0.947, 9.22, 12.553], [0.959, 1.866, 12.547], [0.938, 7.39, 12.668], [0.909, 12.917, 12.559], [-0.033, 0.082, 13.294], [-0.033, 5.518, 13.328], [0.015, 11.046, 13.304], [-2.778, 13.915, 13.365], [2.823, 8.344, 13.206], [-2.789, 8.276, 13.384], [4.414, 13.072, 14.864], [0.472, 9.444, 14.895], [-2.193, 9.969, 14.921], [2.064, 11.699, 14.832], [-0.499, 11.917, 15.213], [-3.353, 12.224, 14.917], [1.162, 13.99, 14.988], [-1.48, 14.114, 15.249], [-4.478, 14.67, 14.874], [0.267, 16.14, 15.357], [-2.234, 16.394, 14.832], [-4.597, 17.152, 15.195], [-0.671, 18.526, 14.813], [-3.098, 19.083, 15.268], [-1.556, 21.311, 14.878], [-0.22, 7.499, 17.302], [1.596, 9.395, 17.301], [-0.913, 10.14, 17.213], [3.468, 11.247, 17.195], [0.984, 11.979, 17.322], [-1.752, 12.722, 17.365], [2.817, 13.828, 17.148], [0.177, 14.532, 17.406], [-2.555, 15.263, 17.285], [2.024, 16.393, 17.282], [-0.763, 17.191, 17.363], [-3.278, 17.786, 17.421], [-4.403, 13.372, 17.162], [-1.436, 19.739, 17.143], [-5.135, 15.912, 17.335], [3.827, 12.666, 19.575], [0.126, 8.965, 19.575], [-2.464, 9.705, 19.575], [1.976, 10.816, 19.575], [-0.614, 11.556, 19.575], [-3.204, 12.296, 19.575], [1.236, 13.406, 19.575], [-1.354, 14.146, 19.575], [-3.945, 14.886, 19.575], [0.496, 15.996, 19.575], [-2.094, 16.736, 19.575], [-4.685, 17.476, 19.575], [-0.244, 18.587, 19.575], [-2.834, 19.327, 19.575], [-0.984, 21.177, 19.575], [-0.244, 7.485, 21.946], [1.606, 9.335, 21.946], [-0.984, 10.075, 21.946], [3.456, 11.186, 21.946], [0.866, 11.926, 21.946], [-1.724, 12.666, 21.946], [2.716, 13.776, 21.946], [0.126, 14.516, 21.946], [-2.464, 15.256, 21.946], [1.976, 16.366, 21.946], [-0.614, 17.106, 21.946], [-3.204, 17.846, 21.946], [-4.315, 13.406, 21.946], [-1.354, 19.697, 21.946], [-5.055, 15.996, 21.946]]}, "structure_relaxed_by_DFT": {"cell_angstrom": [[5.551, 5.551, 0.0], [-5.551, 11.102, 0.0], [0.0, 0.0, 27.446]], "elements": ["W", "W", "W", "W", "W", "W", "W", "W", "W", "W", "W", "W", "B", "B", "B", "B", "B", "B", "W", "W", "W", "W", "W", "W", "W", "W", "W", "W", "W", "W", "B", "B", "B", "B", "B", "B", "W", "W", "W", "W", "W", "W", "W", "W", "W", "W", "W", "W", "B", "B", "B", "B", "B", "B", "W", "W", "W", "W", "W", "W", "W", "W", "W", "W", "W", "W", "B", "B", "B", "B", "B", "B", "Zn", "Zn", "Zn", "Zn", "Zn", "Zn", "Zn", "Zn", "Zn", "Zn", "Zn", "Zn", "Zn", "Zn", "Zn", "Zn", "Zn", "Zn", "Zn", "Zn", "Zn", "Zn", "Zn", "Zn", "Zn", "Zn", "Zn", "Zn", "Zn", "Zn", "Zn", "Zn", "Zn", "Zn", "Zn", "Zn", "Zn", "Zn", "Zn", "Zn", "Zn", "Zn", "Zn", "Zn", "Zn", "Zn", "Zn", "Zn", "Zn", "Zn", "Zn", "Zn", "Zn", "Zn", "Zn", "Zn", "Zn", "Zn", "Zn", "Zn"], "positions_angstrom": [[-1.029, 13.006, 5.502], [4.522, 7.456, 5.502], [-1.029, 7.456, 5.502], [1.036, 3.651, 5.5], [1.036, 9.202, 5.5], [-4.515, 9.202, 5.5], [-3.649, 12.139, 5.5], [1.902, 6.588, 5.5], [1.902, 12.139, 5.5], [3.643, 4.522, 5.502], [-1.908, 4.522, 5.502], [-1.908, 10.073, 5.502], [2.777, 2.777, 6.728], [2.777, 8.328, 6.728], [-2.774, 8.328, 6.728], [0.0, 0.002, 6.361], [0.0, 5.552, 6.361], [0.0, 11.103, 6.361], [1.798, 4.615, 7.799], [1.798, 10.165, 7.799], [-3.752, 10.165, 7.799], [-1.795, 12.039, 7.797], [3.756, 6.488, 7.797], [-1.795, 6.488, 7.797], [-0.937, 14.855, 7.798], [-0.937, 3.754, 7.798], [-0.937, 9.304, 7.798], [0.937, 1.797, 7.798], [0.937, 7.348, 7.798], [0.937, 12.899, 7.798], [0.0, 0.0, 9.002], [0.0, 5.551, 9.002], [0.0, 11.102, 9.002], [2.775, 2.775, 9.002], [2.775, 8.326, 9.002], [-2.775, 8.326, 9.002], [-0.951, 12.93, 10.214], [4.613, 7.384, 10.17], [-0.957, 7.384, 10.2], [0.956, 3.718, 10.195], [0.931, 9.269, 10.172], [-4.601, 9.275, 10.218], [-3.708, 12.055, 10.204], [1.825, 6.5, 10.184], [1.822, 12.052, 10.201], [3.725, 4.601, 10.2], [-1.833, 4.604, 10.174], [-1.844, 10.15, 10.204], [2.806, 2.786, 11.413], [2.763, 8.323, 11.32], [-2.807, 8.324, 11.409], [-5.529, 11.121, 11.377], [-0.002, 5.556, 11.366], [-0.025, 11.081, 11.377], [1.851, 4.647, 12.534], [1.819, 10.124, 12.504], [-3.734, 10.149, 12.62], [-1.81, 12.056, 12.61], [3.719, 6.532, 12.508], [-1.868, 6.456, 12.524], [-0.926, 14.854, 12.571], [-0.934, 3.713, 12.52], [-0.992, 9.236, 12.561], [0.986, 1.865, 12.555], [0.929, 7.378, 12.568], [0.927, 12.904, 12.568], [-0.018, 0.076, 13.306], [-0.02, 5.536, 13.353], [0.016, 11.03, 13.3], [-2.747, 13.935, 13.382], [2.778, 8.339, 13.156], [-2.81, 8.262, 13.453], [4.251, 12.961, 14.954], [0.45, 9.223, 14.878], [-2.335, 9.842, 15.014], [2.06, 11.324, 14.894], [-0.586, 11.719, 15.228], [-3.259, 12.237, 14.965], [1.257, 13.642, 15.185], [-1.329, 14.052, 15.153], [-4.228, 14.714, 14.968], [0.47, 15.939, 15.207], [-2.098, 16.44, 14.906], [-4.477, 17.302, 15.103], [-0.433, 18.491, 14.883], [-2.832, 19.197, 15.216], [-1.194, 21.343, 15.058], [-0.174, 7.523, 17.263], [1.641, 9.396, 17.254], [-0.907, 10.105, 17.239], [3.476, 11.254, 17.243], [0.952, 11.963, 17.294], [-1.756, 12.725, 17.321], [2.811, 13.825, 17.247], [0.137, 14.541, 17.368], [-2.514, 15.268, 17.247], [2.004, 16.402, 17.282], [-0.671, 17.13, 17.23], [-3.204, 17.818, 17.338], [-4.352, 13.398, 17.221], [-1.349, 19.714, 17.245], [-5.086, 15.994, 17.25], [3.834, 12.695, 19.506], [0.134, 8.994, 19.506], [-2.456, 9.735, 19.506], [1.984, 10.845, 19.506], [-0.606, 11.585, 19.506], [-3.197, 12.325, 19.506], [1.244, 13.435, 19.506], [-1.346, 14.175, 19.506], [-3.937, 14.915, 19.506], [0.504, 16.026, 19.506], [-2.086, 16.766, 19.506], [-4.677, 17.506, 19.506], [-0.236, 18.616, 19.506], [-2.826, 19.356, 19.506], [-0.976, 21.206, 19.506], [-0.236, 7.514, 21.876], [1.614, 9.364, 21.876], [-0.976, 10.105, 21.876], [3.464, 11.215, 21.876], [0.874, 11.955, 21.876], [-1.716, 12.695, 21.876], [2.724, 13.805, 21.876], [0.134, 14.545, 21.876], [-2.456, 15.285, 21.876], [1.984, 16.396, 21.876], [-0.606, 17.136, 21.876], [-3.197, 17.876, 21.876], [-4.307, 13.435, 21.876], [-1.346, 19.726, 21.876], [-5.047, 16.026, 21.876]]}, "work_of_adhesion_is_capped": "The calculated work to part is larger than the metal's own work of cohesion, so the work of adhesion is the latter. The work to part is the interface's, and a margin of under about 0.1 J/m² doesn't settle which would break first.", "run_times": ["search of a film's placings with PET-MAD (132 atoms): 138 s on 16 vCPUs (AMD EPYC).", "r²SCAN+rVV10 relaxation of a slab, 5 runs (60 to 132 atoms): 63 to 544 s each on 16 vCPUs (AMD EPYC, Intel Xeon)."]}